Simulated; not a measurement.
{"kind": "the pinning of a ferroelectric domain wall by a point defect", "material": "AlN", "phase": "wurtzite (P6₃mc), whose non-polar parent has flat hexagonal layers. That phase is assumed, and needn't be the stable one, nor switch in practice", "condition": "on its own relaxed lattice", "wall": "180° wall on (21-30), an IDB* with a kink every 2½ cells, whose step moves those kinks", "defect": "O in place of N, with a charge of +1", "site": "at (0.667, 0.333, 0) of the non-polar parent's cell", "method": "Plane-wave PAW DFT at 0 K, with no applied field and no zero-point energy, in our DFT code, whose builds are named with the runs below. The main method is r²SCAN+rVV10, on whose forces the structures were relaxed. The periodic cell has 324 sites and two walls, and is 27 Å long. Its vectors are held at the clean cell's, midway through a step. The defect repeats every 8.2 Å along the wall, one to 123 Å², and every energy is for that area. A uniform background balances its charge, with no correction. Its images make a charged sheet, whose field can attract a wall that is more polarisable than a domain. One wall was put at 8 places, 1.0 Å apart. At each, the defect began on its own site, wherever the switching had carried that, and its diffusion wasn't searched. Deep in a domain the defect lies 8.5 Å or more from either wall. Each time DFT relaxed it, the learned potential PET-MAD then relaxed 11 shaken copies, and DFT tried the lowest other forms that it found, and those from the wall's other places, if any. A wall's stated distance leaves out any slide or lean of under a fifth of a step. At its lowest place, the host's moves and any empty site count from a clean cell whose wall lies only about there, which can shift them by 0.1 Å or more. A climbing elastic band joins each place to the next. It began on the clean wall's path, and on another too where PET-MAD found a lower one from other orders of the moving rows. The values in r²SCAN, PBEsol, LDA and HSE06 are single points on the main method's structures, stretched to each one's own lattice, which tend to agree better than separate relaxations would. Our DFT code's energies are on a shifted 2×2×1 k-mesh, at a cutoff of 540 eV (510 in HSE06). Its search for lower electronic states was on for each of those points, which were closed shells, without spin.", "numerical_checks": "For 55 cases in AlN, GaN and ZnO, a cell of 1.5 or 2 times the area, with longer columns, changed 54 bindings by 0.012 eV on average (7% of their mean size, and 0.15 eV at most, though some under 0.04 eV rose by half or more), and one by 0.22 eV, or 46% (GaN's N vacancy with a charge of +3, which took another form in the wider cell). But the barrier through the defect, less the clean wall's, fell in 46 of the 47 that have one, on average by about 100% of its mean size, and in nine enough to change its sign. For three defects in PbTiO₃, at 2.25 times the area, those two changes were 27% and 87%. For six at HfO₂'s Pbca wall, at twice the area, they were 7% and 104%, and for a charged vacancy the second changed sign. At another of HfO₂'s (010) walls three bindings fell by 8 to 38%, most for a charged vacancy that had held the wall partway through a step. So barriers, and such bindings, hold only for the cell that is named. Other walls of fluorites, and the niobates, hadn't been compared so. In 16 cases VASP's bindings on the same structures differed by 4% on average. Three times as many shaken copies changed none of 15 defects in AlN, HfO₂ and PbTiO₃ by over 1 meV, but shakes can miss a lower form altogether. Only fluorites can have had such starts, and the method says if they did. ", "series": ["The 180° wall on (21-30), an IDB* with a kink every 2½ cells, whose step moves those kinks, in AlN, on its own relaxed lattice, with a defect at (0.667, 0.333, 0) of the non-polar parent's cell, in a supercell of 324 sites, changing the defect", "The 180° wall on (21-30), an IDB* with a kink every 2½ cells, whose step moves those kinks, in AlN, with O in place of N, with a charge of +1, at (0.667, 0.333, 0) of the non-polar parent's cell, changing the cell's width"], "lab_check": "No measured barrier or binding energy was found, nor any directly measured wall energy, so those are unchecked. The main method met five of six marks on walls' structure and gap, which were set beforehand. At GaN's (10-10) wall one domain's Ga layers lie 7.5 pm along c from the other's N layers, against a measured 8 ± 1 (7% less), and the wall expands by 4.7 pm, against 0 ± 4, which is the miss (1.7% of the planes' spacing; Labat et al., doi:10.1021/acsnano.5b03857). That plane is lower than (11-20), as is seen. The gap there is unchanged within 0.4%, where luminescence suggests a fall of 0.55% (arXiv:1607.04036). That met its mark only barely, so small changes of a gap shouldn't be trusted. In GaN with 31% Sc, the steps between facing columns are 2% larger for the metals, and 15% smaller for N, than those imaged in a film that its authors modelled at that share (arXiv:2312.08645).", "frame": "The wall lies in the xy plane, with the domain A above it and B below, and a step moves it upwards, so that B grows. From the non-polar parent, A's cations are shifted against its anions towards +x, and B's towards −x, and at a 90° wall both towards +z as well. A row is a line of atoms along x.", "meanings": "The binding energy is how far the lowest of the wall's places lies below the defect deep in the domain that it prefers. It's about zero or negative for a defect that repels the wall. The highest climb is the largest rise from any place to a later one as the wall passes, where steps beyond those calculated are taken to have the clean barrier.", "binding_energy_eV": {"r²SCAN+rVV10": 0.143, "r²SCAN": 0.142, "PBEsol": 0.138, "LDA": 0.14, "HSE06": 0.146}, "energy_deep_in_B_less_that_deep_in_A_eV": {"r²SCAN+rVV10": 0.0, "r²SCAN": 0.0, "PBEsol": 0.0, "LDA": 0.0, "HSE06": 0.0}, "clean_wall's_barrier_eV": {"r²SCAN+rVV10": 1.518, "r²SCAN": 1.519, "PBEsol": 1.397, "LDA": 1.448, "HSE06": 1.497}, "barrier_of_the_step_through_the_defect_upwards_and_downwards_eV": {"r²SCAN+rVV10": [1.109, 1.106], "r²SCAN": [1.128, 1.125], "PBEsol": [1.007, 1.004], "LDA": [1.042, 1.039], "HSE06": [1.104, 1.1]}, "highest_climb_to_pass_the_defect_upwards_and_downwards_eV": {"r²SCAN+rVV10": [1.661, 1.677], "r²SCAN": [1.661, 1.677], "PBEsol": [1.535, 1.547], "LDA": [1.588, 1.6], "HSE06": [1.643, 1.655]}, "agreement": "The methods agree on the sign of the defect's binding energy to the wall, and span 5% of the largest value. The methods agree on the sign of the barrier of the step through the defect, as the mean of its two directions, less the clean wall's, and span 5% of the largest value. The methods agree on the sign of the highest climb to pass the defect, in the harder direction, less the clean wall's barrier, and span 5% of the largest value.", "as_the_wall_passes": {"states": ["defect deep in A", "wall 3.7 Å below the defect", "top of band 1", "wall 2.7 Å below the defect", "top of band 2", "wall 1.7 Å below the defect", "top of band 3", "wall 0.7 Å below the defect", "top of band 4", "wall 0.3 Å above the defect", "top of band 5", "wall 1.4 Å above the defect", "top of band 6", "wall 2.4 Å above the defect", "top of band 7", "wall 3.4 Å above the defect", "defect deep in B"], "energies_eV": {"r²SCAN+rVV10": [0.0, -0.007, 1.532, 0.041, 1.534, 0.052, 1.378, -0.112, 0.997, -0.109, 1.332, -0.143, 1.339, 0.024, 1.469, -0.029, 0.0], "r²SCAN": [0.0, -0.006, 1.532, 0.042, 1.535, 0.053, 1.377, -0.111, 1.017, -0.108, 1.331, -0.142, 1.338, 0.024, 1.468, -0.029, 0.0], "PBEsol": [0.0, -0.006, 1.409, 0.036, 1.409, 0.045, 1.264, -0.112, 0.895, -0.109, 1.221, -0.138, 1.228, 0.021, 1.355, -0.025, 0.0], "LDA": [0.0, -0.006, 1.459, 0.037, 1.458, 0.046, 1.311, -0.114, 0.928, -0.11, 1.269, -0.14, 1.276, 0.022, 1.405, -0.025, 0.0], "HSE06": [0.0, -0.006, 1.508, 0.04, 1.509, 0.05, 1.352, -0.117, 0.986, -0.114, 1.306, -0.146, 1.312, 0.023, 1.448, -0.027, 0.0]}}, "in_r²SCAN+rVV10": {"clean_wall_energy_mJ_per_m2": 292, "single_domain": {"lattice_Å": {"a": 3.104, "c": 4.973}, "change_of_polarisation_as_the_wall_passes_by_Berry_phases_µC_per_cm2": 269.7}, "deep_in_A": {"O in place of N": {"distances_to_the_nearest_counter_ions_Å": [1.95, 1.95, 1.95, 1.97, 3.12], "Bader_charge": -1.8}, "furthest_move_of_a_host_atom": "Al, by 0.08 Å"}, "deep_in_B": {"O in place of N": {"distances_to_the_nearest_counter_ions_Å": [1.95, 1.95, 1.95, 1.97, 3.12], "Bader_charge": -1.8}, "furthest_move_of_a_host_atom": "Al, by 0.08 Å"}, "at_the_lowest_of_the_wall's_places": {"O in place of N": {"distances_to_the_nearest_counter_ions_Å": [1.91, 1.92, 1.94, 2.03, 3.11], "Bader_charge": -1.79}, "furthest_move_of_a_host_atom": "Al, by 0.13 Å"}}, "from_the_last_filled_level_to_the_first_empty_one_on_the_k-mesh_deep_in_A_deep_in_B_and_at_the_lowest_place_eV": {"about": "The charged sheet bends the bands across this cell, which can narrow these by 1 eV or more, and in a squat cell its images can widen them. So they're neither the crystal's gap nor a lone defect's level.", "r²SCAN+rVV10": [4.98, 4.98, 4.93], "HSE06": [5.73, 5.73, 5.69], "with_the_walls_and_no_defect": {"r²SCAN+rVV10": 5.4, "HSE06": 6.16}}, "structure_in_r²SCAN+rVV10": {"about": "The atoms within 3.9 Å of the defect at the lowest of the wall's places, in Å from it.", "atoms": ["O 0.000 0.000 0.000", "Al -0.613 -1.786 -0.309", "Al -0.610 1.215 -1.356", "Al 0.096 0.624 1.831", "Al 2.028 0.004 0.014", "N 1.972 0.591 1.765", "N -2.472 -1.729 -0.300", "N -2.473 1.177 -1.305", "N 2.467 1.187 -1.322", "N 2.470 -1.751 -0.304", "N -0.006 0.589 -2.995", "N -0.006 -2.325 -1.985", "N -0.010 -2.906 1.026", "N -0.002 2.929 -0.971", "Al -3.114 0.001 -0.001", "N -0.491 2.337 2.104", "N -0.509 -0.576 3.095", "N -2.974 0.599 1.769", "Al -0.603 -1.167 -3.362", "Al 1.895 -2.340 -2.012", "Al 1.895 0.593 -3.030", "Al 1.892 2.949 -0.980", "Al 1.909 -2.939 1.036", "Al 0.080 -2.329 2.822", "Al -0.594 3.567 0.692"]}, "run_times": ["r²SCAN+rVV10 relaxation of the unit cell in our DFT code, with starts or steps proposed by the learned potential PET-MAD, and its Berry phases (4 atoms): 26 s on 8 vCPUs (AMD EPYC).", "r²SCAN+rVV10 relaxations and elastic bands of a clean wall in our DFT code, with starts or steps proposed by the learned potential PET-MAD (108 atoms): 710 s on 8 vCPUs (AMD EPYC).", "r²SCAN+rVV10 single points in our DFT code, with a search for lower electronic states (108 atoms): 142 s on 8 vCPUs (AMD EPYC).", "r²SCAN+rVV10 relaxations and elastic bands of the clean wall in the defect's cell, in our DFT code, with starts or steps proposed by the learned potential PET-MAD (324 atoms): 7,435 s on 16 vCPUs (AMD EPYC).", "r²SCAN+rVV10 relaxations of the defect with the wall at one place, in our DFT code, with starts or steps proposed by the learned potential PET-MAD, 10 runs (324 atoms): 183 to 316 s each on 16 vCPUs (AMD EPYC).", "r²SCAN+rVV10 relaxations in our DFT code, where the defect's forms at the wall's places differed, from each other's: 8 s on 16 vCPUs (AMD EPYC).", "r²SCAN+rVV10 elastic bands of one step of the wall, in our DFT code, with starts or steps proposed by the learned potential PET-MAD, 7 runs (324 atoms): 1,637 to 3,449 s each on 16 vCPUs (AMD EPYC).", "r²SCAN+rVV10 single points in our DFT code, with a search for lower electronic states, 2 runs (324 atoms): 766 to 1,506 s each on 16 vCPUs (AMD EPYC).", "r²SCAN relaxation of the unit cell in our DFT code, with starts or steps proposed by the learned potential PET-MAD, and its Berry phases (4 atoms): 22 s on 8 vCPUs (AMD EPYC).", "r²SCAN single points in our DFT code, with a search for lower electronic states, 2 runs (324 atoms): 575 to 1,011 s each on 16 vCPUs (AMD EPYC).", "PBEsol relaxation of the unit cell in our DFT code, with starts or steps proposed by the learned potential PET-MAD, and its Berry phases (4 atoms): 20 s on 8 vCPUs (AMD EPYC).", "PBEsol single points in our DFT code, with a search for lower electronic states, 2 runs (324 atoms): 520 to 888 s each on 16 vCPUs (AMD EPYC).", "LDA relaxation of the unit cell in our DFT code, with starts or steps proposed by the learned potential PET-MAD, and its Berry phases (4 atoms): 17 s on 8 vCPUs (AMD EPYC).", "LDA single points in our DFT code, with a search for lower electronic states, 2 runs (324 atoms): 422 to 868 s each on 16 vCPUs (AMD EPYC).", "HSE06 relaxation of the unit cell in our DFT code, with starts or steps proposed by the learned potential PET-MAD (4 atoms): 19 s on 8 vCPUs (AMD EPYC).", "HSE06 single points in our DFT code, with a search for lower electronic states, 2 runs (324 atoms): 206 to 354 s each on one H200."]}